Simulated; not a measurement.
{"material": "Zr(0001) on ZrO₂-ended BaZrO₃(001) (cubic perovskite structure)", "family": "metal films on oxides and halides", "design": {"metal": "Zr(0001)", "substrate": "BaZrO3(001):ZrO2"}, "interface": "Zr(0001) on ZrO₂-ended BaZrO₃(001) (cubic perovskite structure)", "metal_structure": "hcp", "model": "A clean film on a clean face, at 0 K. It is strained to a common cell with at least six of its atoms to a layer, and never to a smaller one or a multiple of that, even where the two lattices match, so it usually meets the face at many different sites. The work of adhesion is the work to part them, or twice the metal's surface energy if that is less. The contact angle follows from it by the Young–Dupré equation.", "method": "r²SCAN+rVV10 with PAW at 450 eV, in the DFT code. The learned potential PET-MAD searched for the face's reconstruction and the film's placing, and DFT relaxed the lowest that it found, with the ceramic's lower half held and the film's outer layers rigid. There is no dipole correction. Each material's crystal and surface energy, and an insulator's band edges, were calculated once beforehand, and aren't among this design's timed runs.", "check_against_measurements": {"summary": "The work of adhesion was compared with published wetting, mostly read at second hand (Harding 1970, Ogino 1973, Li 1992, Gladkikh 2015, and others). Nearly all is of liquid drops, whose works were divided by 0.78, the median ratio of the liquids' measured tensions to the calculated surface energies. On 46 pairs, changes were 0.73 J/m² off, against 0.84 for predicting none, but changes of substrate alone were no better than predicting none, and Fe, Co and Ni on silica came out about 1 J/m² too low. So the least change is supported only for a change of metal. A single contact angle, fitted to all pairs, does better, at 0.60. Pairs that reacted in the laboratory were left out, though some are allowed here, such as Ti on MgO. The angle was not scored, and the height and the barrier are unchecked. Three pairs that were found later, on Y₂O₃ and BaTiO₃, were missed by 0.4 to 0.6 J/m², and leave those figures nearly as they are. Only 16 of the listed crystals were compared, so the rest are unchecked, as are films of Sb, Bi and compounds.", "properties": {"work of adhesion": {"bar": "missed, with an error in a change of 0.73 J/m² where at most 0.45 was allowed, and 73% of signs right where 80% were needed", "least_change_taken_as_resolved": "0.8 J/m²"}}, "failed": {"a work of adhesion's change between two substrates": "an error in a change of 0.68 J/m², against a bar of 0.45 and 0.60 for predicting no change"}}, "warnings": ["A barrier below about 1 eV may be no barrier at all, since r²SCAN's Fermi level stops near its own conduction edge, which lies up to 0.8 eV below HSE06's."], "work_of_adhesion_J_per_m2": 1.94, "work_to_part_J_per_m2": 1.94, "work_to_part_before_sides_relax_J_per_m2": 3.21, "work_to_part_by_PET_MAD_J_per_m2": 1.59, "given_back_as_sides_relax_J_per_m2": {"film": 0.45, "ceramic": 0.83}, "contact_angle_degrees": 90, "metal_surface_energy_J_per_m2": 1.95, "ceramic_surface_energy_mean_of_both_faces_J_per_m2": 1.36, "first_layer_above_highest_ceramic_atom_angstrom": 2.02, "first_layer_to_nearest_ceramic_atom": {"Zr–Ba": {"least_angstrom": 4.06, "mean_angstrom": 4.84, "film_atoms": 12, "film_atoms_near_the_least": 3, "near_means_within_angstrom": 0.35}, "Zr–O": {"least_angstrom": 2.16, "mean_angstrom": 2.52, "film_atoms": 12, "film_atoms_near_the_least": 10, "near_means_within_angstrom": 0.35}, "Zr–Zr": {"least_angstrom": 2.92, "mean_angstrom": 3.06, "film_atoms": 12, "film_atoms_near_the_least": 12, "near_means_within_angstrom": 0.35}}, "in_the_top_angstrom_of_a_cell_of_the_bare_face": "2 O and 1 Zr", "area_angstrom2": 105.5, "film_principal_strains": [0.0197, -0.0478], "angle_as_laid_between_film_shortest_in_plane_bond_and_face_shortest_repeat_degrees": 0.0, "k_mesh": [3, 2, 1], "electron_barrier_with_HSE06_edges_eV": 0.66, "ceramic_HSE06_gap_on_its_mesh_eV": 4.71, "barrier_range_over_the_middle_atoms_eV": 0.79, "barrier_definition": "The bulk's HSE06 conduction edge, lined up on the electrostatic potential at the slab's middle atoms, less the slab's r²SCAN+rVV10 Fermi level. The range is the span of those atoms' line-ups. That span is between single sites of a thin, relaxed slab, and isn't the mean's error. In 173 test designs the innermost atoms alone moved the mean by at most about 0.25 eV.", "bulk_HSE06_and_r2SCAN_edges_seconds_on_16_CPUs": 10, "structure_relaxed_by_PET_MAD": {"cell_angstrom": [[4.193, 8.387, 0.0], [-8.387, 8.387, 0.0], [0.0, 0.0, 27.664]], "elements": ["Ba", "Ba", "Ba", "Ba", "Ba", "Ba", "O", "O", "O", "O", "O", "O", "Zr", "Zr", "Zr", "Zr", "Zr", "Zr", "O", "O", "O", "O", "O", "O", "O", "O", "O", "O", "O", "O", "Ba", "Ba", "Ba", "Ba", "Ba", "Ba", "O", "O", "O", "O", "O", "O", "Zr", "Zr", "Zr", "Zr", "Zr", "Zr", "O", "O", "O", "O", "O", "O", "O", "O", "O", "O", "O", "O", "Zr", "Zr", "Zr", "Zr", "Zr", "Zr", "Zr", "Zr", "Zr", "Zr", "Zr", "Zr", "Zr", "Zr", "Zr", "Zr", "Zr", "Zr", "Zr", "Zr", "Zr", "Zr", "Zr", "Zr", "Zr", "Zr", "Zr", "Zr", "Zr", "Zr", "Zr", "Zr", "Zr", "Zr", "Zr", "Zr", "Zr", "Zr", "Zr", "Zr", "Zr", "Zr", "Zr", "Zr", "Zr", "Zr", "Zr", "Zr"], "positions_angstrom": [[-0.001, 12.576, 5.616], [-4.195, 8.383, 5.616], [-4.195, 12.576, 5.616], [-4.195, 16.77, 5.616], [-0.001, 4.19, 5.616], [-0.001, 8.383, 5.616], [-2.095, 6.294, 5.5], [-2.095, 10.487, 5.5], [-6.288, 6.294, 5.5], [-6.288, 10.487, 5.5], [2.098, 6.294, 5.5], [-2.095, 2.1, 5.5], [-2.097, 6.29, 7.541], [-2.097, 10.483, 7.541], [-6.29, 6.29, 7.541], [-6.29, 10.483, 7.541], [2.097, 6.29, 7.541], [-2.097, 2.097, 7.541], [-4.193, 6.29, 7.541], [-4.193, 10.483, 7.541], [-4.193, 14.676, 7.541], [0.0, 2.097, 7.541], [-0.0, 6.29, 7.541], [-0.0, 10.483, 7.541], [-2.097, 4.193, 7.541], [-2.097, 8.387, 7.541], [-2.097, 12.58, 7.541], [-6.29, 8.387, 7.541], [2.097, 4.193, 7.541], [2.097, 8.387, 7.541], [-4.201, 4.212, 9.623], [-4.128, 8.383, 9.62], [-4.281, 12.643, 9.688], [-0.114, -0.045, 9.619], [0.116, 4.297, 9.767], [0.066, 8.315, 9.745], [-2.128, 6.347, 9.758], [-2.022, 10.457, 9.69], [-6.248, 6.039, 9.681], [-6.362, 10.707, 9.702], [2.098, 6.274, 9.806], [-2.102, 2.061, 9.691], [-2.191, 6.385, 11.869], [-2.082, 10.527, 11.721], [-6.259, 6.316, 11.732], [-6.31, 10.254, 11.7], [2.187, 6.356, 12.222], [-2.095, 2.216, 11.723], [-4.243, 6.482, 12.061], [-4.221, 10.862, 11.713], [-4.07, 14.348, 12.093], [0.019, 2.283, 12.073], [-0.054, 6.527, 12.048], [0.072, 10.059, 11.921], [-2.275, 4.24, 11.937], [-2.432, 8.516, 11.998], [-1.683, 12.528, 11.965], [-6.336, 8.331, 11.174], [2.014, 4.122, 12.166], [2.589, 8.448, 11.912], [-1.854, 17.631, 14.76], [-0.197, 14.932, 14.26], [1.754, 12.448, 14.266], [-5.012, 17.451, 13.896], [-3.519, 14.709, 14.372], [-1.502, 12.363, 14.162], [0.239, 9.727, 14.086], [-6.231, 14.794, 15.205], [-0.449, 20.256, 13.676], [1.461, 17.32, 14.241], [3.771, 15.028, 14.236], [-3.45, 20.393, 13.911], [-2.08, 19.675, 16.866], [-0.25, 16.748, 17.044], [1.467, 14.111, 16.933], [-5.109, 19.401, 16.626], [-3.64, 16.639, 16.934], [-1.671, 14.025, 16.991], [0.034, 11.298, 16.901], [-6.703, 16.997, 17.006], [-4.59, 13.73, 17.168], [-3.139, 11.064, 16.643], [2.953, 16.78, 16.936], [-3.955, 22.179, 17.057], [-1.771, 17.764, 19.594], [-0.024, 14.969, 19.594], [1.723, 12.173, 19.594], [-4.916, 17.764, 19.594], [-3.169, 14.969, 19.594], [-1.422, 12.173, 19.594], [0.325, 9.378, 19.594], [-6.314, 14.969, 19.594], [-0.374, 20.56, 19.594], [1.374, 17.764, 19.594], [3.121, 14.969, 19.594], [-3.519, 20.56, 19.594], [-1.888, 19.628, 22.164], [-0.141, 16.832, 22.164], [1.606, 14.037, 22.164], [-5.033, 19.628, 22.164], [-3.286, 16.832, 22.164], [-1.538, 14.037, 22.164], [0.209, 11.241, 22.164], [-6.431, 16.832, 22.164], [-4.684, 14.037, 22.164], [-2.936, 11.241, 22.164], [3.004, 16.832, 22.164], [-3.635, 22.423, 22.164]]}, "structure_relaxed_by_DFT": {"cell_angstrom": [[4.193, 8.387, 0.0], [-8.387, 8.387, 0.0], [0.0, 0.0, 27.664]], "elements": ["Ba", "Ba", "Ba", "Ba", "Ba", "Ba", "O", "O", "O", "O", "O", "O", "Zr", "Zr", "Zr", "Zr", "Zr", "Zr", "O", "O", "O", "O", "O", "O", "O", "O", "O", "O", "O", "O", "Ba", "Ba", "Ba", "Ba", "Ba", "Ba", "O", "O", "O", "O", "O", "O", "Zr", "Zr", "Zr", "Zr", "Zr", "Zr", "O", "O", "O", "O", "O", "O", "O", "O", "O", "O", "O", "O", "Zr", "Zr", "Zr", "Zr", "Zr", "Zr", "Zr", "Zr", "Zr", "Zr", "Zr", "Zr", "Zr", "Zr", "Zr", "Zr", "Zr", "Zr", "Zr", "Zr", "Zr", "Zr", "Zr", "Zr", "Zr", "Zr", "Zr", "Zr", "Zr", "Zr", "Zr", "Zr", "Zr", "Zr", "Zr", "Zr", "Zr", "Zr", "Zr", "Zr", "Zr", "Zr", "Zr", "Zr", "Zr", "Zr", "Zr", "Zr"], "positions_angstrom": [[-0.001, 12.576, 5.616], [-4.195, 8.383, 5.616], [-4.195, 12.576, 5.616], [-4.195, 16.77, 5.616], [-0.001, 4.19, 5.616], [-0.001, 8.383, 5.616], [-2.095, 6.294, 5.5], [-2.095, 10.487, 5.5], [-6.288, 6.294, 5.5], [-6.288, 10.487, 5.5], [2.098, 6.294, 5.5], [-2.095, 2.1, 5.5], [-2.097, 6.29, 7.541], [-2.097, 10.483, 7.541], [-6.29, 6.29, 7.541], [-6.29, 10.483, 7.541], [2.097, 6.29, 7.541], [-2.097, 2.097, 7.541], [-4.193, 6.29, 7.541], [-4.193, 10.483, 7.541], [-4.193, 14.676, 7.541], [0.0, 2.097, 7.541], [0.0, 6.29, 7.541], [0.0, 10.483, 7.541], [-2.097, 4.193, 7.541], [-2.097, 8.387, 7.541], [-2.097, 12.58, 7.541], [-6.29, 8.387, 7.541], [2.097, 4.193, 7.541], [2.097, 8.387, 7.541], [-4.218, 4.188, 9.65], [-4.102, 8.398, 9.616], [-4.308, 12.64, 9.711], [-0.114, -0.041, 9.605], [0.151, 4.289, 9.792], [0.052, 8.33, 9.76], [-2.107, 6.356, 9.735], [-2.008, 10.466, 9.683], [-6.27, 5.993, 9.659], [-6.38, 10.72, 9.699], [2.097, 6.276, 9.803], [-2.121, 2.058, 9.666], [-2.166, 6.357, 11.821], [-2.134, 10.53, 11.72], [-6.26, 6.356, 11.675], [-6.295, 10.211, 11.741], [2.175, 6.366, 12.195], [-2.065, 2.205, 11.682], [-4.232, 6.465, 11.991], [-4.232, 10.865, 11.694], [-4.068, 14.392, 12.066], [0.02, 2.318, 12.018], [-0.051, 6.513, 12.02], [0.08, 10.067, 11.869], [-2.275, 4.227, 11.839], [-2.406, 8.504, 11.943], [-1.697, 12.541, 11.93], [-6.31, 8.336, 11.032], [2.035, 4.127, 12.166], [2.581, 8.467, 11.898], [-1.844, 17.648, 14.699], [-0.212, 14.985, 14.191], [1.759, 12.414, 14.267], [-4.933, 17.502, 13.849], [-3.482, 14.77, 14.297], [-1.495, 12.364, 14.112], [0.228, 9.695, 13.997], [-6.221, 14.824, 15.115], [-0.462, 20.3, 13.694], [1.514, 17.273, 14.214], [3.715, 14.96, 14.247], [-3.457, 20.447, 13.905], [-2.105, 19.647, 16.839], [-0.21, 16.685, 16.971], [1.44, 14.071, 16.855], [-5.092, 19.384, 16.621], [-3.637, 16.622, 16.881], [-1.684, 13.982, 16.914], [0.002, 11.217, 16.834], [-6.713, 16.976, 16.936], [-4.623, 13.706, 17.043], [-3.144, 11.016, 16.63], [2.939, 16.724, 16.894], [-3.949, 22.144, 16.979], [-1.745, 17.757, 19.522], [0.002, 14.962, 19.522], [1.749, 12.166, 19.522], [-4.89, 17.757, 19.522], [-3.143, 14.962, 19.522], [-1.396, 12.166, 19.522], [0.352, 9.371, 19.522], [-6.288, 14.962, 19.522], [-0.347, 20.553, 19.522], [1.4, 17.757, 19.522], [3.147, 14.962, 19.522], [-3.492, 20.553, 19.522], [-1.862, 19.621, 22.091], [-0.114, 16.826, 22.091], [1.633, 14.03, 22.091], [-5.006, 19.621, 22.091], [-3.259, 16.826, 22.091], [-1.512, 14.03, 22.091], [0.235, 11.234, 22.091], [-6.404, 16.826, 22.091], [-4.657, 14.03, 22.091], [-2.91, 11.234, 22.091], [3.031, 16.826, 22.091], [-3.609, 22.417, 22.091]]}, "notes_on_the_results": {"warnings": ["The ceramic's top, from which the height is taken, is at its highest Zr, and 0.48 Å above the bare face's. Of the atoms in its outer 1 Å, 2 of 6 Zr have risen by 0.14 to 0.52 Å, 10 of 12 O have risen by 0.13 to 0.45 Å and 1 of 12 O has sunk by 0.68 Å. The rest have kept their heights within 0.1 Å."]}, "run_times": ["search of a film's placings with PET-MAD (108 atoms): 175 s on 16 vCPUs (AMD EPYC).", "r²SCAN+rVV10 relaxation of a slab, 5 runs (48 to 108 atoms): 46 to 408 s each on 16 vCPUs (AMD EPYC).", "r²SCAN+rVV10 levels of a slab (108 atoms): 59 s on 16 vCPUs (AMD EPYC)."]}